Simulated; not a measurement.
{"formula": "YScNi10", "space_group": "Pmmm", "property": "plasma frequency and Fermi velocity", "method": {"name": "r²SCAN", "program": "The DFT code and BoltzTraP2 26.3.1", "known_error": "In our tests on 28 metals, its plasma frequencies missed the measured ones by 13% in the median and were mostly too high, most of all in the magnets Fe and FeSn, at 1.7 and 2.6 times the measured."}, "notes": ["BoltzTraP2 interpolated the bands from 1500 irreducible k-points. The sums over the Fermi surface are at 300 K, without spin–orbit coupling. The plasma frequency is Drude's, unscreened. All electrons are taken to have one mean free path λ, which isn't calculated. Correlations that make electrons heavier are left out.", "These are the figures of the magnetic order that is given, and can change much with that order.", "The remaining notes are on the crystal's structure and ground state.", "r²SCAN can give a metal moments that are too large, or that the real one lacks, and can choose the wrong order."], "values": {"plasma_frequency_eV": 4.19, "rms_fermi_velocity_1e5_m_per_s": 3.46, "resistivity_times_mean_free_path_1e-16_ohm_m2": 11.2, "lowest_plasma_frequency_eV": 3.95, "highest_plasma_frequency_eV": 4.58, "resistivity_times_mean_free_path_along_best_axis_1e-16_ohm_m2": 8.99, "resistivity_times_mean_free_path_along_worst_axis_1e-16_ohm_m2": 12.8, "spin_polarisation_of_current_percent": 13}, "structure": {"cell": {"a": 3.916, "b": 4.77, "c": 8.27}, "sites": [["Y", "1a", 0, 0, 0], ["Sc", "1g", 0, 0.5, 0.5], ["Ni", "1d", 0.5, 0, 0.5], ["Ni", "1f", 0.5, 0.5, 0], ["Ni", "2q", 0, 0, 0.3402], ["Ni", "2r", 0, 0.5, 0.1753], ["Ni", "4v", 0.5, 0.2516, 0.2541]], "relaxed_in": "r²SCAN", "starting_structure": "a calculated one from the Alexandria database"}, "ground_state": {"method": "r²SCAN", "program": "dft", "energy_above_hull_meV_per_atom": 8, "magnetic_order": "ferromagnetic"}, "notes_on_the_results": {"notes": ["The plasma frequency is 4.58 eV along a, 4.01 along b and 3.95 along c, with a root mean square of 4.19.", "The resistivity times λ is 8.99 × 10⁻¹⁶ Ω m² along a, 12.5 along b and 12.8 along c, with a harmonic mean of 11.2.", "The mean plasma frequency is 3.14 eV for the majority spin and 2.77 eV for the minority spin, which add in squares. In these sums the two spins have 0.18 and 0.54 states per eV and atom, with root-mean-square velocities of 5.26 and 2.63 × 10⁵ m/s. With one relaxation time, the current's spin polarisation is 13%, in favour of the majority spin."]}, "run_times": {"this_property": ["r²SCAN single point with band energies, 11 runs (12 atoms, 576 k-points, spin-polarised): from 23 s (bands at 92 k-points) to 52 s (bands at 320 k-points) on 16 vCPUs (AMD EPYC), summing to 6.9 min.", "BoltzTraP2, band interpolation and Boltzmann transport, 4 runs (12 atoms, 22 bands): from 10 s (92 irreducible k-points) to 25 s (1,500 irreducible k-points) on 4 vCPUs (AMD EPYC), summing to 56 s.", "Together these used 1.9 vCPU-hours."]}}